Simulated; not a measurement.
{"formula": "La2Ni3PtAs4", "space_group": "P-4m2", "property": "orbital make-up of the electronic states", "method": {"name": "r²SCAN, with Löwdin's projections of the states", "program": "our DFT code", "known_error": "In our tests on 61 crystals, our DFT code and VASP agreed within 0.05 eV on a centre and 1 point on a share nine times in ten, but another choice of orbitals often changes a share by 10 to 60% of itself, and typically moves a centre by 0.1 eV, or by 0.3 for an early metal's d and 0.7 for a metal's p."}, "notes": ["Our DFT code projects the states on free atoms' orbitals, made orthogonal by Löwdin's method, and our own script averages over energy, so counts and shares are approximate.", "A shell's centre is the mean energy of the middle 80% of its filled states, over all its element's atoms, and its marks are the means around their 10% and 90% points. Its count includes its share of the bonds, so a formally empty shell has one too.", "Energies are from the Fermi level, and states are counted down to −12 eV, or −17 for La 5d, As 4s and As 4p. A shell may have gaps between its marks, so its centre is a mean and needn't be a level. Weight in a distant band can pull a mark far out, and the centre too.", "Densities of states are of both spins, and are converged to about 5%, except beside narrow peaks and in dips. Those at the Fermi level are averaged over about 0.1 eV, so beside a steep edge they take in its tail.", "The rest of the states lies in shells that aren't named, such as most elements' outer s, or in no orbital, as between the atoms. Most metals' empty p shells aren't projected on, so their neighbours' counts and shares take in part of that weight.", "The d shell of La is wide enough to take in part of the neighbours' states, so its weight in the filled states and at the Fermi level can be too high.", "The f shell of La is empty in the free atom, so its count is mixed in from other states, and its weight in the filled states and at the Fermi level depends much on the projection.", "These states are calculated without spin–orbit coupling, which would split Pt 5d."], "structure": {"cell": {"a": 4.315, "c": 9.509}, "sites": [["La", "2g", 0, 0.5, 0.253], ["Ni", "1a", 0, 0, 0], ["Ni", "2g", 0, 0.5, 0.6104], ["Pt", "1b", 0.5, 0.5, 0], ["As", "1c", 0.5, 0.5, 0.5], ["As", "1d", 0, 0, 0.5], ["As", "2g", 0, 0.5, 0.8623]], "relaxed_in": "r²SCAN", "starting_structure": "a calculated one from the Alexandria database"}, "values": {"filled_shells": {"La 5d": {"electrons_per_atom": 2.3, "centre_eV": null, "lower_mark_eV": null, "upper_mark_eV": -0.6}, "La 4f": {"electrons_per_atom": 0.2, "centre_eV": -2.1, "lower_mark_eV": -5.4, "upper_mark_eV": -0.3}, "Ni 3d": {"electrons_per_atom": 8.9, "centre_eV": -2.1, "lower_mark_eV": -3.9, "upper_mark_eV": -0.8}, "Pt 5d": {"electrons_per_atom": 8.9, "centre_eV": -3.82, "lower_mark_eV": -5.6, "upper_mark_eV": -1.5}, "As 4s": {"electrons_per_atom": 1.6, "centre_eV": -11.76, "lower_mark_eV": -12.8, "upper_mark_eV": -6.5}, "As 4p": {"electrons_per_atom": 3.6, "centre_eV": -4.18, "lower_mark_eV": -6.3, "upper_mark_eV": -1.2}}, "states_at_the_fermi_level_per_eV_per_atom": 0.4, "mean_states_per_eV_per_atom_in_ranges_from_the_fermi_level": {"−1.5 to 0 eV": 0.72, "−0.3 to 0 eV": 0.41, "0 to 0.3 eV": 0.44, "0 to 1.5 eV": 0.35}, "shares_at_the_fermi_level_percent": {"Ni 3d": 39, "As 4p": 26, "La 5d": 15, "Pt 5d": 9, "La 4f": 4, "As 4s": 2, "the rest": 4}, "states_at_the_fermi_level_per_eV_per_atom_of_its_element": {"La 5d": 0.3, "La 4f": 0.079, "Ni 3d": 0.51, "Pt 5d": 0.37, "As 4s": 0.024, "As 4p": 0.26}}, "ground_state": {"method": "r²SCAN", "program": "our DFT code", "energy_above_hull_meV_per_atom": 38, "magnetic_order": "none"}, "notes_on_the_results": {"notes": ["Part of La 5d lies far down, among the s bands, which pull its lower mark down to −9.7 eV, and can pull its centre too, which comes out at −3.28 eV, so neither is given as a value.", "Within 1.5 eV of the Fermi level the density of states, per eV and atom and averaged over about 0.1 eV, is highest (1.72) at the lower end of that range. Within 1.5 eV of the Fermi level it is lowest (0.21) at +1.00 eV."]}, "run_times": {"this_property": ["Our DFT code, r²SCAN single point with density of states (10 atoms, 256 k-points, 1,575-point k-mesh for the density of states): 35 s on 16 vCPUs (AMD EPYC)."]}}